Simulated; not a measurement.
{"formula": "Ga7AlAs8", "space_group": "F-43m", "property": "a dopant's or impurity's charge states, levels and formation energy", "of": {"defect": "interstitial Ni"}, "series": ["Guests between the atoms in Ga7AlAs8 (F-43m)", "Ni between the atoms in different crystals"], "results": {"r²SCAN": {"method": {"name": "r²SCAN supercell at one k-point, searched from several starting structures in PBEsol, corrected for its size, and set against HSE06's band edges, with the energies of the states that are stable or nearly so from a larger supercell of 128 atoms at four k-points", "program": "VASP 6.6.1 for the supercells and the alignment of the band edges, and our DFT code for the host's permittivities, gap in HSE06 and competing phases, with our own scripts for the search, the relaxations and the size correction", "known_error": "As it's run here, against 10 measured levels of interstitials (all in Si or Ge), this method was 0.08 eV off on average, or 7% of the gap (18% at worst), where guessing mid-gap is 27% off. Any that it didn't find in the gap (2) count as at its edge. That passed our mark. The tests of the method as it's run here weren't blind: the calculation, and our rules for which values count, were refined after results on those cases had been seen, though nothing was fitted to them. Formation energies were checked only for 8 interstitial 3d metals in Si, and were 0.43 eV (16%) from measured ones on average, and mostly too low.", "formation_energies": "They are VASP's, all raised by 0.02 eV, which is our DFT code's difference from it on single points at a charge of 0, each with its own elements. That is because VASP's PAW files here are lighter."}, "values": {"host_band_gap_in_HSE06_eV": 1.48, "stable_charges": [1, 0], "further_charges_may_be_stable": true, "transition_levels": [{"charges": "+1/0", "above_valence_band_eV": 0.33, "below_conduction_band_eV": 1.15}], "formation_energy_with_fermi_level_at_valence_band_top_eV": {"+2": 1.87, "+1": 1.56, "0": 1.9}, "formation_energy_with_fermi_level_in_mid_gap_eV": 1.9, "growth_for_these_energies": {"favours_the_defect": "most", "chemical_potentials_from_elements_at_0_K_eV": {"Ni": -0.35}, "in_equilibrium_with": ["solid Ni₁₁As₈ from the Materials Project", "solid AlAs from the Materials Project", "solid NiAl from the Materials Project"]}, "unpaired_electrons": {"+1": 1, "0": 0}, "capture_of_a_carrier": {"check_of_the_relaxation_energy": {"method": "r²SCAN in VASP, on its own structures, corrected for each cell's size", "in_the_first_supercell_at_one_k_point_eV": 0.09, "in_128_atoms_with_four_k_points_eV": 0.13}, "charge_before": 1, "captures": "electron", "zero_phonon_line_eV": 1.15, "relaxation_energy_eV": 0.09, "mean_phonon_energy_meV": null, "huang_rhys_factor": null, "classical_barrier_to_nonradiative_capture_eV": null, "emission_peak_if_radiative_eV": 1.06, "emission_width_at_300_K_eV": 0.16}}, "bader_charges": {"method": "Bader's partition of r²SCAN's density in our DFT code, on VASP's structures and spins, in units of e. They are usually much smaller than formal charges.", "by_the_cell's_charge": {"+1": {"guest": 0.0, "nearest_neighbours": [{"element": "Ga", "count": 2, "mean_charge": 0.73, "in_the_perfect_crystal": 0.77}, {"element": "Al", "count": 1, "mean_charge": 2.11, "in_the_perfect_crystal": 2.1}, {"element": "As", "count": 3, "mean_charge": -0.93, "in_the_perfect_crystal": -1.0}]}, "0": {"guest": -0.15, "nearest_neighbours": [{"element": "Ga", "count": 2, "mean_charge": 0.72, "in_the_perfect_crystal": 0.77}, {"element": "Al", "count": 1, "mean_charge": 2.12, "in_the_perfect_crystal": 2.1}, {"element": "As", "count": 3, "mean_charge": -0.96, "in_the_perfect_crystal": -1.0}]}}}, "second_code": {"method": "Our DFT code repeated the stable states in r²SCAN as single points on VASP's structures and spins, with its own PAW files and its own energies of the elements. It then searched each for a lower electronic state, with the spin free and the atoms held. The structures, the band edges, any change in a larger supercell and any hydrogen-like estimate are taken from the first calculation, so those aren't checked.", "levels_above_valence_band": {"(+1/0)": {"VASP_eV": 0.33, "dft_eV": 0.35, "difference_as_percent_of_the_gap": 1.4}}, "formation_energy_from_the_elements_in_mid_gap": {"VASP_eV": 1.53, "dft_eV": 1.55, "difference_as_percent": 1.3}, "search_by_charge": {"+1": "It found no state more than 0.05 eV lower.", "0": "It found no state more than 0.05 eV lower."}}, "g0w0": {"method": "Our DFT code ran G₀W₀ from r²SCAN, without spin–orbit coupling, on the host's own cell, with a k-mesh of 2×2×2, and on the defect's closed shells, with the supercell's 64 sites and one k-point. A closed shell's quasiparticle gives the level with the atoms held, and our own code corrects that for the cell's size, taking its charge as a point. VASP's energy of the relaxation that follows is added where an electron leaves, and subtracted where one arrives. A level that takes several electrons at once is the mean of its steps. These levels weren't converged in the cell's size or checked against measurements, and a d or f level can depend strongly on the functional from which G₀W₀ starts.", "host's_gap_eV": 1.55, "levels": {"(+1/0)": {"r²SCAN's_level_as_percent_of_HSE06's_gap": 22, "G₀W₀'s_level_above_its_valence_band_eV": 0.42, "as_percent_of_its_gap": 27, "steps": [{"from_charge": 0, "to_charge": 1, "G₀W₀'s_level_with_the_atoms_held_eV": 0.36, "r²SCAN's_relaxation_energy_eV": 0.1, "change_in_a_larger_supercell_eV": -0.04}]}}}}, "HSE06": {"method": {"name": "HSE06 supercell at one k-point, with the atoms relaxed from where r²SCAN left them after a search in PBEsol, and corrected for its size, with r²SCAN's changes of energy in a larger supercell of 128 atoms at four k-points", "program": "Our DFT code, after the semilocal runs in VASP 6.6.1, with our own scripts for the search, the relaxations and the size correction", "known_error": "As it's run here, against 9 measured levels of interstitials (all in Si or Ge), this method was 0.13 eV off on average, or 12% of the gap (28% at worst), where guessing mid-gap is 26% off. Any that it didn't find in the gap (2) count as at its edge. That missed our pass mark, since it lacked over a fifth of the levels. It gave no value for 1 more. The tests of the method as it's run here weren't blind: the calculation, and our rules for which values count, were refined after results on those cases had been seen, though nothing was fitted to them."}, "values": {"host_band_gap_eV": 1.48, "stable_charges": [1, 0], "further_charges_may_be_stable": true, "transition_levels": [{"charges": "+1/0", "above_valence_band_eV": 0.62, "below_conduction_band_eV": 0.87}]}}, "DD-RSH-CAM": {"method": {"name": "DD-RSH-CAM supercell at one k-point, with the atoms relaxed from where r²SCAN left them after a search in PBEsol, and corrected for its size, with r²SCAN's changes of energy in a larger supercell of 128 atoms at four k-points", "program": "Our DFT code, after the semilocal runs in VASP 6.6.1, with our own scripts for the search, the relaxations and the size correction", "known_error": "As it's run here, against 9 measured levels of interstitials (all in Si or Ge), this method was 0.23 eV off on average, or 20% of the gap (54% at worst), and mostly too high, where guessing mid-gap is 26% off. Any that it didn't find in the gap (2) count as at its edge. That missed our pass mark, since it lacked over a fifth of the levels. It gave no value for 1 more. The tests of the method as it's run here weren't blind: the calculation, and our rules for which values count, were refined after results on those cases had been seen, though nothing was fitted to them."}, "values": {"host_band_gap_eV": 1.71, "stable_charges": null, "transition_levels": [{"charges": "+2/+1", "above_valence_band_eV": null, "below_conduction_band_eV": null}, {"charges": "+1/0", "above_valence_band_eV": null, "below_conduction_band_eV": null}]}}}, "formation_energy_from_the_elements_in_mid_gap": {"about": "The guest comes from its element at 0 K, and any atom that it replaces returns to its own, so no compound limits their chemical potentials. The Fermi level is in the middle of HSE06's gap, and each method has its own lowest charge there. The elements have r²SCAN's structures and magnetic orders in each method, but for weak moments and moves worth under 0.05 eV, and any change that r²SCAN found in a larger supercell is added in each. Unless it's noted otherwise, the r²SCAN and rev-vdW-DF2 values are VASP's, shifted by our DFT code's difference from it on single points in r²SCAN. The HSE06 value comes from the same code and supercells as its levels, with no dispersion forces. The rev-vdW-DF2 value comes from single points in VASP on r²SCAN's structures and spins, at each charge within 0.5 eV of the lowest in r²SCAN. HSE06's and rev-vdW-DF2's formation energies haven't been checked against measurements. HSE06's value rests on elemental Ni, and a hybrid is poorly suited to a magnetic metal.", "r²SCAN": {"program": "VASP, shifted towards our DFT code", "charge": 0, "energy_eV": 1.55}, "HSE06": {"program": "our DFT code", "charge": 0, "energy_eV": 1.29, "by_charge_with_fermi_level_at_valence_band_top_eV": {"+1": 0.67, "0": 1.29}}, "rev-vdW-DF2": {"program": "VASP, shifted towards our DFT code", "charge": 0, "energy_eV": 1.44}, "agreement": {"on_the_sign": "they agree", "spread_eV": 0.26, "spread_as_percent_of_the_mean_size": 18}}, "explaining_quantities": {"about": "These are for the first supercell, and the charges that came out stable, except those whose energy is only an estimate. Each functional relaxes from the last one's structure, and stops once it's predicted to gain under 8 meV more (16 in r²SCAN, after its first step), so distances may be a few hundredths of an Å off its own minimum, or still the last one's. One k-point can split bonds that should be equal, by as much as 6% for a soft centre in a narrow gap, and so a splitting of that size doesn't show a real distortion. A guest's move off its site may be false too. Orbitals are Kohn–Sham ones at the supercell's one k-point, which misses the band edges, and count from that functional's own valence-band top with no correction for the cell's charge, so they aren't transition levels. The nearest atoms needn't all be bonded.", "host_band_edges_on_r²SCAN's_structure_with_the_mean_potentials_aligned": {"r²SCAN": {"valence_band_top_eV": 0.0, "conduction_band_bottom_eV": 1.06}, "HSE06": {"valence_band_top_eV": -0.17, "conduction_band_bottom_eV": 1.31}}, "host_static_permittivity_in_r²SCAN_principal_values": [13.1, 13.1, 13.1], "r²SCAN": {"moments_and_shares": "within VASP's atomic spheres", "by_charge": {"+1": {"no_atom_moved_in_this_functional": true, "nearest_atoms_Å": {"As": [2.34, 2.37, 2.39], "Ga": [2.46, 2.47], "Al": [2.49]}, "largest_move_of_a_host_atom_Å": 0.09, "the_cell's_moment_μB": 1, "moment_on_the_guest_μB": 0.45, "highest_filled_orbital": {"eV": -0.14, "percent_on_the_guest": 10}, "lowest_empty_orbital": {"eV": 0.29, "percent_on_the_guest": 51}}, "0": {"no_atom_moved_in_this_functional": true, "nearest_atoms_Å": {"As": [2.37, 2.38, 2.39], "Ga": [2.4, 2.43], "Al": [2.46]}, "largest_move_of_a_host_atom_Å": 0.09, "the_cell's_moment_μB": 0, "highest_filled_orbital": {"eV": 0.23, "percent_on_the_guest": 50}, "lowest_empty_orbital": {"eV": 1.56, "percent_on_the_guest": 4}}}}, "HSE06": {"moments_and_shares": "Hirshfeld's and Voronoi's, in our DFT code", "by_charge": {"+1": {"nearest_atoms_Å": {"As": [2.35, 2.39, 2.41], "Ga": [2.49, 2.52], "Al": [2.52]}, "largest_move_of_a_host_atom_Å": 0.13, "the_cell's_moment_μB": 1, "moment_on_the_guest_μB": 0.77, "highest_filled_orbital": {"eV": -0.22, "percent_on_the_guest": 2}, "lowest_empty_orbital": {"eV": 1.54, "percent_on_the_guest": 49}}, "0": {"no_atom_moved_in_this_functional": true, "nearest_atoms_Å": {"As": [2.37, 2.38, 2.39], "Ga": [2.4, 2.43], "Al": [2.46]}, "largest_move_of_a_host_atom_Å": 0.09, "the_cell's_moment_μB": 0, "highest_filled_orbital": {"eV": 0.12, "percent_on_the_guest": 24}, "lowest_empty_orbital": {"eV": 1.99, "percent_on_the_guest": 2}}}}, "DD-RSH-CAM": {"moments_and_shares": "Hirshfeld's and Voronoi's, in our DFT code", "by_charge": {"+2": {"is_settled": false, "nearest_atoms_Å": {"As": [2.49, 2.5, 2.51, 2.53], "Ga": [2.9, 2.92, 2.94, 2.95, 2.98, 3.0]}, "largest_move_of_a_host_atom_Å": 0.12, "the_cell's_moment_μB": 2, "moment_on_the_guest_μB": 1.77, "highest_filled_orbital": {"eV": -0.3, "percent_on_the_guest": 0}, "lowest_empty_orbital": {"eV": 1.81, "percent_on_the_guest": 41}}, "+1": {"is_settled": false, "nearest_atoms_Å": {"As": [2.4, 2.41, 2.44], "Ga": [2.54, 2.56], "Al": [2.54]}, "largest_move_of_a_host_atom_Å": 0.15, "the_cell's_moment_μB": 1, "moment_on_the_guest_μB": 0.97, "highest_filled_orbital": {"eV": -0.23, "percent_on_the_guest": 1}, "lowest_empty_orbital": {"eV": 2.01, "percent_on_the_guest": 4}}}}}, "structure": {"host": {"relaxed_in": "r²SCAN", "relaxed_by": "our DFT code", "cell": {"a": 11.34}, "sites": [["Ga", "4a", 0, 0, 0], ["Ga", "24g", 0.0002, 0.25, 0.25], ["Al", "4b", 0.5, 0.5, 0.5], ["As", "16e", 0.3751, 0.3751, 0.3751], ["As", "16e", 0.875, 0.875, 0.875]], "starting_structure": "an ordered model of a disordered alloy, made by putting other elements into a structure from the Materials Project or the Crystallography Open Database and relaxing it with the learned potential PET-OMat"}, "defect_in_r²SCAN": {"supercell_vectors_Å": [[0.0, 11.34, 0.0], [-11.34, 0.0, 0.0], [0.0, 0.0, 11.34]], "the_16_nearest_atoms_from_the_guest_by_charge_Å": {"+1": [["As", -2.01, -0.84, 0.85], ["As", 0.86, -0.87, -2.03], ["As", 0.83, 2.04, 0.91], ["Ga", 2.34, 0.57, -0.51], ["Ga", -0.51, -2.35, -0.57], ["Al", -0.53, 0.57, 2.36], ["As", -1.97, 1.99, -1.96], ["Ga", -0.57, 0.58, -3.41], ["Ga", -3.42, 0.59, -0.56], ["Ga", -0.57, 3.44, -0.55], ["As", 3.72, -0.86, 0.89], ["As", 0.88, -3.71, 0.89], ["As", 0.88, -0.86, 3.74], ["Ga", 2.28, -2.26, 2.29], ["As", 3.68, 2.0, -1.96], ["As", -2.0, -3.68, -1.97]], "0": [["As", 0.86, -0.81, -2.06], ["As", -2.06, -0.79, 0.88], ["As", 0.81, 2.07, 0.87], ["Ga", -0.57, -2.26, -0.56], ["Ga", 2.29, 0.61, -0.56], ["Al", -0.6, 0.61, 2.31], ["As", -2.0, 2.03, -1.97], ["Ga", -0.59, 0.62, -3.41], ["Ga", -3.44, 0.63, -0.56], ["Ga", -0.59, 3.47, -0.56], ["As", 0.83, -3.66, 0.87], ["As", 3.69, -0.81, 0.86], ["Ga", 2.23, -2.2, 2.27], ["As", 0.83, -0.8, 3.71], ["As", -2.01, -3.62, -1.98], ["As", 3.66, 2.05, -1.98]]}}}, "notes": {"on all the methods": ["Charges from +4 to 0 were calculated, in a supercell of 64 atoms whose images lie 11.3 Å apart. There, at one mean-value k-point, away from Γ, VASP relaxed 146 defect structures with PBEsol, and then, with r²SCAN, the best at each charge that the defect held. A relaxation stops, often at its first step in the second functional, once it is predicted to gain under 4 meV more in the first or 8 meV in the second (16 after its first step), and that gain is counted. One that runs out of steps may have up to 50 meV left. The size correction (after Kumagai and Oba) uses a static permittivity of 13.1. Of the structures in PBEsol, 84 began from random places, at charges of +3, +2, +1 and 0, and 19 of these came to no usable end. An earlier best structure at each such charge was also relaxed further in PBEsol, towards a tolerance of 0.2 meV. Where PBEsol left other forms near the best there, the lowest few were relaxed in r²SCAN too. Last, nine in PBEsol began from the best structure of a nearby charge. That stage found no clearly lower state that is counted. Since the first supercell's size can decide between close structures, six more of them, at charges of +1 and 0, were relaxed in r²SCAN in a larger one too. No clearly lower state came of that.", "Only its likeliest places and some random ones were calculated, so a lower one may have been missed.", "A guest that takes a host atom's site, and leaves that atom between the others, can count as this defect too, but the search often misses such forms. The values aren't compared with those of the two as separate defects, which may cost less.", "Only the nearest neighbours are listed, so longer bonds may be left out.", "Every value leaves out spin–orbit coupling, which in r²SCAN narrows the host's gap by 0.10 eV (10%).", "The host was relaxed with its symmetry kept. On a coarser k-mesh that both codes took, VASP's gap with the supercell's PAW files differs from our DFT code's in HSE06 by −0.015 eV (−1.0%), and in DD-RSH-CAM by −0.066 eV (−3.8%). The conduction-band bottom is set by our DFT code's gap, so depths below it from VASP's cells would change by as much against VASP's own.", "DD-RSH-CAM's share of exact exchange comes from the electronic permittivity in r²SCAN, and wasn't made self-consistent. Fitted to the screening in the random-phase approximation on r²SCAN's bands, its inverse range is 1.20 Å⁻¹.", "The search can still miss a lower structure. In 91 settled defects of a random sample, twelve further random starting structures at each charge that they held lowered the least energy at some Fermi level by over 0.1 eV in 11, in r²SCAN's first supercell. The median of those falls was 0.4 eV (17% of the gap), and the largest 1.9 eV. Counting unstable charges too, 27 of 424 states fell by over 0.1 eV. This record's search had one more round than was tested there, and how often that still misses a structure wasn't measured.", "To scale any error here, 0.1 eV is 6.7% of this crystal's gap in HSE06. The tests and other runs of ours that the methods' notes cite mostly used earlier builds of the programs."], "on r²SCAN": ["Aligned by the mean electrostatic potential, HSE06's valence-band top lies 0.17 eV below r²SCAN's, and its conduction-band bottom 0.25 eV above r²SCAN's, whose gap is 1.06 eV with the supercell's settings. Unless it is said below, a deep level stays put while those edges move, so its depth changes by that edge's shift.", "With r²SCAN, VASP also relaxed the states that are stable or nearly so in a larger supercell, of 128 atoms whose images lie 16.0 Å apart, and corrected them likewise. That changed their energies by +0.07 eV at +1 and +0.03 eV at 0. In that cell they and the perfect crystal were last relaxed with four k-points in place of one, which by itself changed their energies by up to 0.04 eV. The results include those changes, while the structures and the relaxation that follows a capture are the first cell's. Any other charge takes the change of the nearest one that was repeated. Counting from the valence-band top, the first cell alone gave (+1/0) at 0.38 eV.", "At a charge of +1, with one unpaired electron and 55% of the atoms' spin on one Ni, it has 3 As at 2.34 to 2.39 Å, 2 Ga at 2.46 Å and 1 Al at 2.49 Å. At a charge of 0, it has 3 As at 2.38 Å, 2 Ga at 2.40 to 2.43 Å and 1 Al at 2.46 Å.", "These energies put the crystal 2 meV per atom above its competing phases of other formulas, which is within the functional's error, so it is taken as level with them, which narrows the chemical potentials' range or fixes them. From its element at 0 K, whatever else that would form, it costs 0.35 eV less.", "At a charge of +1 the defect can capture an electron from the conduction-band bottom, which frees 1.15 eV. The atoms then move, by 1.4 amu^½ Å in mass-weighted distance, and give 0.09 eV to phonons, so the emission peaks at 1.06 eV. They relax too little within the cell for the phonons' energy to be told from noise, but by a classical estimate the band is 0.16 eV wide at half its height at 300 K. As it came, that energy is 28 meV, for a Huang–Rhys factor of 3.1, which is only for information. The two states' parabolas cross 3.3 eV up, which is the classical barrier to capture without light. Any error in HSE06's gap passes into these energies. This isn't the light of a transition within Ni's own d or f shells, which wasn't calculated. With so little relaxation the barrier can't be told from noise either. In our tests of an earlier version of this method in GaN, emission peaks were 0.15 to 0.9 eV too low, or 4 to 26% of its gap.", "Where Ni has a partly filled d or f shell, its levels are less sure, since r²SCAN misplaces such a shell. No run was made at a negative charge, since the search stops where PBEsol shows no level of the defect's own for more electrons, so such a state isn't ruled out.", "With the Fermi level at the valence-band top, the formation energy is 3.07 eV at a charge of +4. By these runs that charge is never stable, and in a larger cell the defect may not keep it.", "At a charge of +3, where it isn't stable, the last carriers may be the band's own, which only so small a cell holds near the defect.", "The chemical potentials rest on energies at 0 K in r²SCAN, by our DFT code, of the elements, the host and any competing phases, each relaxed within its symmetry and searched for lower magnetic states in small cells. Those phases were picked from lists of known and predicted crystals by earlier calculations and learned potentials' estimates, so one may have been missed. Unmeasured cells that seem to be only the host with a little of the guest weren't counted."], "on HSE06": ["Our DFT code then relaxed the perfect cell and six of the defect's structures in HSE06, on the same lattice. The perfect cell's atoms hardly moved. The valence-band top and the gap of 1.48 eV are HSE06's by our DFT code for the crystal's own cell, whose atoms were relaxed likewise, but on a k-mesh and with its symmetry kept. That hardly changed the gap.", "At each structure's end our DFT code searched for a lower electronic state, with the net spin free. The atoms were held in that search, so it can miss a state that is lower only once they have moved. At a charge of +4 it found a state 0.08 eV lower, with a net moment of 0.0 μB, which isn't counted, since a carrier is in a band or a wide orbital there, which gains too much by exchange with itself in so small a cell.", "With r²SCAN, VASP also relaxed the states that are stable or nearly so in a larger supercell, of 128 atoms whose images lie 16.0 Å apart, and corrected them likewise. That changed their energies by +0.07 eV at +1 and +0.03 eV at 0. In that cell they and the perfect crystal were last relaxed with four k-points in place of one, which by itself changed their energies by up to 0.04 eV. HSE06 wasn't run in that cell, and its energies at those charges are given the same changes. Any other charge takes the change of the nearest one that was repeated.", "As the Fermi level rises through the gap, the defect's charge goes from +1 to 0. (+1/0) lies 0.62 eV above the valence-band top and 0.87 eV below the conduction-band bottom. No negative state was found to be stable in the gap.", "Counting from the valence-band top, the study from r²SCAN's energies, in the same gap, has (+1/0) at 0.33 eV.", "At a charge of +1, with one unpaired electron and 75% of the atoms' spin on one Ni, it has 3 As at 2.35 to 2.41 Å, 2 Ga at 2.50 Å and 1 Al at 2.52 Å. At a charge of 0, it has 3 As at 2.38 Å, 2 Ga at 2.40 to 2.43 Å and 1 Al at 2.46 Å.", "In HSE06 some of the charge is in a band at a charge of +3, so that state is left out.", "The defect's own relaxation in HSE06 gained 0.02 eV at +4, 0.02 eV at +2, 0.06 eV at +1 and 0.00 eV at 0.", "At a charge of +1 the defect can capture an electron from the conduction-band bottom, which frees 0.87 eV. The atoms then move, by 1.8 amu^½ Å in mass-weighted distance, and give 0.17 eV to phonons, so the emission peaks at 0.70 eV. Of that relaxation, 0.02 eV is the correction for the cell's size, mostly for the ions' polarisation beyond it. The motion and its forces are only those within the cell. By the forces that set off that motion, the phonons' mean energy is 28 meV, and so the Huang–Rhys factor is 6.0. That makes the band 0.16 eV wide at half its height in the cold, and 0.23 eV at 300 K. The two states' parabolas cross 0.73 eV up, which is the classical barrier to capture without light. Any error in HSE06's gap passes into these energies. Stiff modes rule the phonons' mean energy, so the Huang–Rhys factor is a lower bound. This isn't the light of a transition within Ni's own d or f shells, which wasn't calculated. This hybrid's light, as it's calculated here, wasn't checked against measurement.", "Where Ni has a partly filled d or f shell, its levels are less sure, since its starting structures and spins come from semilocal functionals, and a hybrid too can misplace such a shell. No run was made at a negative charge, since the search stops where PBEsol shows no level of the defect's own for more electrons, so such a state isn't ruled out."], "on DD-RSH-CAM": ["Our DFT code then relaxed the perfect cell and six of the defect's structures in DD-RSH-CAM, on the same lattice. The perfect cell's atoms moved by up to 0.01 Å, which gained 0.00 eV, and the defect's structures were given the same moves beforehand. The valence-band top and the gap of 1.71 eV are DD-RSH-CAM's by our DFT code for the crystal's own cell, whose atoms were relaxed likewise, but on a k-mesh and with its symmetry kept. That hardly changed the gap. DD-RSH-CAM's share of exact exchange falls from 100% at short range to 9% at long range, which is the inverse of the crystal's electronic permittivity, and is half way between at 0.4 Å.", "At a charge of +1 the relaxation missed a lower structure, that of the next charge, so its levels aren't settled.", "At each structure's end our DFT code searched for a lower electronic state, with the net spin free. The atoms were held in that search, so it can miss a state that is lower only once they have moved. At a charge of 0 that search didn't finish.", "With r²SCAN, VASP also relaxed the states that are stable or nearly so in a larger supercell, of 128 atoms whose images lie 16.0 Å apart, and corrected them likewise. That changed their energies by +0.07 eV at +1 and +0.03 eV at 0. In that cell they and the perfect crystal were last relaxed with four k-points in place of one, which by itself changed their energies by up to 0.04 eV. DD-RSH-CAM wasn't run in that cell, and its energies at those charges are given the same changes. Any other charge takes the change of the nearest one that was repeated.", "As the Fermi level rises through the gap, the defect's charge seems to go from +2 to +1, then 0. (+2/+1) isn't settled, and came out 0.39 eV above the valence-band top and 1.32 eV below the conduction-band bottom. (+1/0) isn't settled: at a charge of 0, a further electron may well be held like the one before it, but this method can't show by how much. It isn't known whether the defect can turn negative.", "Counting from the valence-band top, the study from r²SCAN's energies, in HSE06's gap of 1.5 eV, has (+1/0) at 0.33 eV. That puts (+1/0) 1.15 eV below HSE06's conduction-band bottom.", "At a charge of +2, with two unpaired electrons and 89% of the atoms' spin on one Ni, it has 4 As at 2.49 to 2.53 Å and 6 Ga at 2.90 to 3.00 Å. At a charge of +1, with one unpaired electron and 92% of the atoms' spin on one Ni, it has 3 As at 2.40 to 2.44 Å, 2 Ga at 2.55 Å and 1 Al at 2.54 Å.", "In DD-RSH-CAM some of the charge is in a band at a charge of +4 and +3, so those are left out.", "The defect's own relaxation in DD-RSH-CAM gained 0.11 eV at +2, 0.16 eV at +1 and 0.01 eV at 0.", "The following capture's numbers are only for information, and aren't settled, since its level isn't. At a charge of +2 the defect can capture an electron from the conduction-band bottom, which frees 1.32 eV. Its luminescence isn't settled, since with the atoms held the charge of +1 came out below its relaxed state, so these numbers are only for information. The relaxation is −0.05 eV within the cell, and −0.03 eV with the correction for its size, which would put the emission's peak at 1.34 eV.", "Where Ni has a partly filled d or f shell, its levels are less sure, since its starting structures and spins come from semilocal functionals, and a hybrid too can misplace such a shell.", "These further numbers aren't settled. By DD-RSH-CAM's own states, at +4, +3, +2, +1 and 0, (+1/0) lies 0.24 eV inside the conduction band."]}, "run_times": ["HSE06 single point, with a search for lower states, in our DFT code, 2 runs (64 to 65 atoms): 307 to 328 s each on 8 vCPUs (AMD EPYC, Intel Xeon).", "HSE06 relaxation, with a search for lower states, in our DFT code, 7 runs (64 to 65 atoms): 191 to 4,906 s each on 8 vCPUs (AMD EPYC, Intel Xeon).", "HSE06 band edges of the host in our DFT code, 2 runs (16 atoms): 33 s each on 16 vCPUs (AMD EPYC).", "HSE06 relaxation of the host's own cell in our DFT code (16 atoms): 37 s on 16 vCPUs (Intel Xeon).", "DD-RSH-CAM single point, with a search for lower states, in our DFT code, 2 runs (64 to 65 atoms): 414 to 19,073 s each on 8 vCPUs (AMD EPYC, Intel Xeon).", "DD-RSH-CAM relaxation, with a search for lower states, in our DFT code, 7 runs (64 to 65 atoms): 244 to 28,344 s each on 8 vCPUs (AMD EPYC, Intel Xeon).", "DD-RSH-CAM band edges of the host in our DFT code, 2 runs (16 atoms): 34 to 36 s each on 16 vCPUs (AMD EPYC).", "DD-RSH-CAM relaxation of the host's own cell in our DFT code (16 atoms): 61 s on 8 vCPUs (AMD EPYC).", "HSE06 single point of a reference in our DFT code (1 atoms): 94 s on 8 vCPUs (AMD EPYC).", "r²SCAN single point, with a search for lower states, in our DFT code, 3 runs (64 to 65 atoms): 211 to 464 s each on 8 vCPUs (Intel Xeon).", "r²SCAN single point of a reference in our DFT code (1 atoms): 4 s on 8 vCPUs (AMD EPYC).", "G₀W₀ of the host in our DFT code (16 atoms): 44 s on 16 vCPUs (Intel Xeon).", "G₀W₀ of a doped supercell in our DFT code (65 atoms): 113 s on 16 vCPUs (Intel Xeon)."]}